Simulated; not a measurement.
{"formula": "ZrVW", "space_group": "Imma", "property": "plasma frequency and Fermi velocity", "method": {"name": "r²SCAN", "program": "The DFT code and BoltzTraP2 26.3.1", "known_error": "In our tests on 28 metals, its plasma frequencies missed the measured ones by 13% in the median and were mostly too high, most of all in the magnets Fe and FeSn, at 1.7 and 2.6 times the measured."}, "notes": ["BoltzTraP2 interpolated the bands from 1429 irreducible k-points. The sums over the Fermi surface are at 300 K, without spin–orbit coupling. The plasma frequency is Drude's, unscreened. All electrons are taken to have one mean free path λ, which isn't calculated. Correlations that make electrons heavier are left out.", "These are the figures of the magnetic order that is given, and can change much with that order."], "caution": "The crystal's structure or ground state is in some doubt; see the notes after the results.", "structure": {"cell": {"a": 5.272, "b": 5.334, "c": 7.453}, "sites": [["Zr", "4e", 0, 0.25, 0.625], ["V", "4a", 0, 0, 0], ["W", "4c", 0.25, 0.25, 0.25]], "relaxed_in": "r²SCAN", "starting_structure": "a calculated one from the Materials Project"}, "values": {"plasma_frequency_eV": 4.01, "rms_fermi_velocity_1e5_m_per_s": 3.03, "resistivity_times_mean_free_path_1e-16_ohm_m2": 10.3, "lowest_plasma_frequency_eV": 3.41, "highest_plasma_frequency_eV": 4.89, "resistivity_times_mean_free_path_along_best_axis_1e-16_ohm_m2": 7.37, "resistivity_times_mean_free_path_along_worst_axis_1e-16_ohm_m2": 13.1}, "ground_state": {"method": "r²SCAN", "program": "dft", "energy_above_hull_meV_per_atom": 11, "magnetic_order": "antiferromagnetic", "kind_of_order_is_decided_in_this_method": false}, "notes_on_the_results": {"notes": ["The plasma frequency is 4.89 eV along a, 3.54 along c and 3.41 along b, with a root mean square of 4.01. On their own k-mesh, these sums have 1.17 states per eV and atom at the Fermi level.", "The resistivity times λ is 7.37 × 10⁻¹⁶ Ω m² along a, 12.4 along c and 13.1 along b, with a harmonic mean of 10.3.", "The remaining notes are on the crystal's structure and ground state.", "The magnetic order is undecided, since the lowest states are too close to rank with confidence. DFT often gives a metal weak moments that the real one lacks, so this one's may not be real."]}, "run_times": {"this_property": ["r²SCAN single point with band energies, 6 runs (6 atoms, 10×10×10 k-mesh, spin-polarised): from 25 s (bands at 205 k-points) to 29 s (bands at 715 k-points) on 16 vCPUs (AMD EPYC), summing to 2.6 min.", "BoltzTraP2, band interpolation and Boltzmann transport, 3 runs (6 atoms): from 10 s (14 bands, 205 irreducible k-points) to 18 s (16 bands, 1,429 irreducible k-points) on 4 vCPUs (AMD EPYC), summing to 39 s.", "Together these used 45 vCPU-minutes."]}}